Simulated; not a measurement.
{"formula": "Ca3Ni4Ga4", "space_group": "I-43m", "property": "vacancy", "of": {"defect": "Ga vacancy", "charge": 0}, "method": {"name": "r²SCAN supercell, relaxed in a fixed cell", "program": "dft", "known_error": "In 25 pure metals the vacancy's energy was 0.3 eV from the measured one on average and up to 1.1 eV off; no alloy or metallic compound was checked, and of magnetic compounds only two oxides, whose O vacancies were 0.3 and 0.9 eV too high."}, "notes": ["It is in a supercell of 55 atoms that repeats every 10.4 Å.", "In the compound the chemical potential of Ga is at most its element's, and wherever it is lower, the vacancy costs less by as much."], "structure": {"cell": {"a": 7.327}, "sites": [["Ca", "6b", 0, 0.5, 0.5], ["Ni", "8c", 0.1227, 0.1227, 0.1227], ["Ga", "8c", 0.3054, 0.3054, 0.3054]], "relaxed_in": "r²SCAN", "starting_structure": "a calculated one from the Materials Project"}, "values": {"formation_energy_with_its_atom_put_in_its_element_eV": 2.2, "the_same_with_no_atom_moved_eV": 2.59, "element_as": "α-Ga (space group Cmce)", "change_of_net_moment_muB": 0.0}, "ground_state": {"method": "r²SCAN", "program": "dft", "energy_above_hull_meV_per_atom": 0, "magnetic_order": "none"}, "notes_on_the_results": {"notes": ["Relaxing moves the nearest atoms: 4 Ni by 0.08 Å outwards on average. The only distance that shortens by 0.4 Å or more, to under 3.6 Å, is Ca–Ni, from 4.01 to 3.60 Å.", "A learned potential (PET-OMat) gave DFT its first guess, and found no other low minimum by pushing the atoms around this vacancy. From the undistorted crystal, DFT reached the same energy."]}, "run_times": {"this_property": ["The learned potential PET-OMat, relaxations of a supercell with a vacancy (54 atoms, 1 defect position): 27 s on 16 vCPUs (AMD EPYC).", "r²SCAN relaxation in a fixed cell, 2 runs (16 k-points, 4 steps): 47 s (54 atoms) and 50 s (55 atoms) on 16 vCPUs (AMD EPYC).", "r²SCAN relaxation in a fixed cell (54 atoms, 16 k-points, 6 steps): 2.9 min on 4 vCPUs (Intel Xeon 6975P-C).", "r²SCAN single point, 4 runs: from 10 s (11 atoms, 80 k-points) to 5.9 min (54 atoms, 16 k-points, spin-polarised) on 4 vCPUs (Intel Xeon), summing to 11 min.", "r²SCAN single point, 4 runs: from 60 s (11 atoms, 980 k-points) to 11 min (54 atoms, 196 k-points) on 16 vCPUs (AMD EPYC), summing to 15 min.", "Together these used 5.4 vCPU-hours.", "Its runs, timed or not, include those on the perfect crystal, but not any shared ones behind its element's energy."]}}